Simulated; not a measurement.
{"fragment": "CCHCHCCHC", "formula": "C6H3", "covered_by": "N*, 4 in the cell, or 4.0 a nm²", "face": "Rh(111)", "about": "Part of a network of reactions for the thermal atomic layer deposition of Rh on itself. The slab was cut from the crystal at rev-vdW-DF2's lattice (a = 3.811 Å), and is 6.6 Å thick, with its lowest 50% of atoms held. In rev-vdW-DF2's tests of this slab with Cl, CO and an adatom, a finer k-mesh than the energies' moved an energy of adsorption by up to 0.01 eV (0.6%), a wider cell (where the site was the same) by 0.04 eV (2.1%), and more held layers by 0.06 eV (3.0%), where the percentages are of those energies' mean size. The clean slab has no moment in rev-vdW-DF2, but r²SCAN+rVV10 has a magnetic state that is 3 meV an atom lower, which isn't used.", "method": "Plane-wave PAW DFT in our DFT code. rev-vdW-DF2 made the structures and vibrations, from starts that learned potentials proposed, and r²SCAN+rVV10, optB88-vdW and RPBE are single points on those structures. optB88-vdW is close kin to rev-vdW-DF2, so their agreement shows little. RPBE has no dispersion, so it binds large fragments too weakly, to the slab and to each other. A star marks what is adsorbed. Energies are electronic, with no zero-point energy unless they say so. PET-MAD ran with D3 dispersion. The slab is Rh64, with its lowest 32 atoms held, in a cell of 1.01 nm² by 25 Å, with a dipole correction. Its k-mesh is 2×2 shifted for structures and 3×3 shifted for energies, which are extrapolated from a Gaussian smearing of 0.2 eV. Each energy had a search for lower electronic states. rev-vdW-DF2's also tested for a magnet, and the other methods have spin only where it found one. In a bond or a structure the slab's atoms are marked (s) and the layer's (l), and z is from the slab's highest atom under the layer alone. Atoms count as bonded within 1.22 times the sum of their covalent radii plus 0.1 Å, and hollows of different stacking aren't told apart. Wavenumbers are with the slab held still, so by the reduced mass the stretch of a bond to one of its atoms is too low, by up to about half where that atom is much the lighter. The layer is held still too, so the stretch of a heavy atom's bond to one of its light atoms can be several times too low. The layer's copies are spectators, and whatever the equation names is added to them. Every structure has that same count, which stay whole on the slab but are arranged anew, and its energy is taken against the layer alone, as its own search arranged it, which needn't be the lowest way. What is added can squeeze the spectators into the rest of a small cell, which can cost more than on a wide face at this coverage. Only a metal atom that is added, bare or in a complex, may bond to spectators, and not if one of its ligands is their like. Any other bond to one counts as another species, and so as another step. Whether such a layer would form, or last at a process's temperature, isn't tested here.", "the_layer_alone_in_rev-vdW-DF2": {"copies_by_their_bonds": {"N to 3 Rh": 4}}, "known_errors": ["Against 9 binding energies of H, O and small molecules on Ru, Rh and Ir, derived from measurements, the mean absolute error was 0.33 eV (29% of the mean size) in rev-vdW-DF2, 0.49 (43%) in r²SCAN+rVV10, 0.33 (29%) in optB88-vdW and 0.29 (25%) in RPBE. In rev-vdW-DF2, all of them were too strong. RPBE's error is mostly that of NH₃ and two alkanes, which it binds too weakly or not at all. In rev-vdW-DF2, 7 differences between them of over 0.2 eV (0.61 on average) were 25% off, and 100% had the right sign. So rev-vdW-DF2 missed our pass mark (0.2 eV and 25%, with differences under 50% off and 85% right in sign). Trends between faces are barely tested. No measured case had a halogen, a precursor or a large ligand, or was on Mo or a compound.", "That check is of clean faces. Among spectators only two values were checked, water's binding among O on Ru and CO's barrier to burning among O on Rh (with 0.44 of a layer, against the measured 0.5), and the mean absolute error was 0.18 eV (20% of the mean size) in rev-vdW-DF2, 0.33 (37%) in r²SCAN+rVV10, 0.18 (21%) in optB88-vdW and 0.27 (30%) in RPBE. These are too few for a pass.", "A lower arrangement may exist. A fragment that is no step's reactant has seldom had such a start.", "Of 161 random states and tops on covered faces, a search twice as long from another seed found one lower by over 0.1 eV for 29 (18%), by 1.12 eV at most, and only a higher one for 25. It found one for 1 of the 2 that had none.", "In 14 random cases with no spin in the narrower cells, VASP's r²SCAN+rVV10 gave the saddles' heights over their two ends within 0.008 eV of this program's on average (1.0% of their mean size), and 0.04 eV at worst."], "search": "The learned potential PET-MAD relaxed 72 starts, and then 32 changes to the lowest. Some were set aside, as it bonded to a spectator (14 starts); it broke up (5 starts). Another learned potential relaxed the lowest again. DFT relaxed 5 of the proposed structures.", "reaction": "6 CH4(g) → CCHCHCCHC* + 10.5 H2(g)", "its_energy_eV": {"covered": {"rev-vdW-DF2": 7.01, "r²SCAN+rVV10": 7.64, "optB88-vdW": 7.22, "RPBE": 9.22, "range": "2.21 eV, 28% of their mean size (0.63 eV without RPBE)", "signs": "agree"}, "clean": {"rev-vdW-DF2": 6.13, "r²SCAN+rVV10": 6.71, "optB88-vdW": 6.37, "RPBE": 8.33}}, "rise_from_the_clean_face_eV": {"rev-vdW-DF2": 0.88, "r²SCAN+rVV10": 0.93, "optB88-vdW": 0.84, "RPBE": 0.89, "range": "0.09 eV, 10% of their mean size (0.09 eV without RPBE)", "signs": "agree"}, "in_rev-vdW-DF2": {"bonded": "C to 3 Rh (×3); C to 1 Rh (×3)", "bonded_on_the_clean_face": "C to 3 Rh (×3); C to 1 Rh (×3)", "bonds_to_the_slab_Å": {"C1–Rh(s)": [1.94, 2.0, 2.06], "C2–Rh(s)": [2.17], "C4–Rh(s)": [2.02, 2.33, 2.4], "C5–Rh(s)": [2.25], "C7–Rh(s)": [2.23], "C9–Rh(s)": [1.95, 2.01, 2.02]}, "own_bonds_Å": {"C1–C2": 1.43, "C2–H3": 1.1, "C2–C4": 1.44, "C4–C5": 1.45, "C5–H6": 1.1, "C5–C7": 1.47, "C7–H8": 1.09, "C7–C9": 1.43}, "bader_charge_e": -0.7, "bader_charges_e": {"C1": -0.31, "C2": -0.04, "H3": 0.09, "C4": -0.17, "C5": -0.06, "H6": 0.07, "C7": -0.04, "H8": 0.09, "C9": -0.32}, "work_function_eV": {"the_layer_alone": 5.8, "with_it": 5.04}, "wavenumbers_cm-1": "209 233 284 335 366 422 441 488 502 524 538 586 712 776 830 855 969 1047 1113 1131 1172 1276 1290 1350 3017 3029 3064", "to_the_nearest_spectators_Å": ["C1–N(l) 3.34", "C2–N(l) 3.58", "C7–N(l) 4.00"], "structure_Å": "C1 0.00 0.00 1.26; C2 -0.23 -1.20 2.01; H3 0.45 -1.53 2.80; C4 -1.36 -1.98 1.60; C5 -1.87 -3.22 2.15; H6 -1.34 -3.77 2.94; C7 -3.33 -3.30 2.06; H8 -3.91 -3.92 2.75; C9 -3.90 -2.28 1.24; Rh(s) 1.49 0.82 0.21; Rh(s) 0.16 -1.54 -0.10; Rh(s) -1.18 0.84 -0.04; Rh(s) -1.18 -3.85 0.11; Rh(s) -2.53 -1.43 0.04; Rh(s) -3.84 -3.85 -0.04; Rh(s) -5.20 -1.50 0.02; N(l) 2.83 1.78 1.16; N(l) 2.74 -2.96 1.08; N(l) -6.53 -5.49 1.10"}, "run_times": ["a search for a fragment's layers with the learned potential PET-MAD (84 atoms): 974 s on 16 vCPUs (AMD EPYC).", "anneals by molecular dynamics, and relaxations with a learned potential, and not DFT (68 atoms): 95 s on one shared H100.", "relaxations with a learned potential, and not DFT, 2 runs (68 to 77 atoms): 1 s each on one shared H100.", "rev-vdW-DF2 relaxation of a slab in our DFT code, 10 runs (68 to 77 atoms): 28 to 286 s each on 16 vCPUs (AMD EPYC, Intel Xeon).", "rev-vdW-DF2 single point on a slab in our DFT code, with a search for lower electronic states, 4 runs (68 to 77 atoms): 26 to 721 s each on 16 vCPUs (AMD EPYC, Intel Xeon).", "a search for a fragment's poses with the learned potential PET-MAD (73 atoms): 544 s on 16 vCPUs (AMD EPYC).", "a search for a fragment's poses among spectators with the learned potential PET-MAD (77 atoms): 216 s on 16 vCPUs (AMD EPYC).", "r²SCAN+rVV10 single point on a slab in our DFT code, with a search for lower electronic states, 2 runs (68 to 77 atoms): 151 to 218 s each on 16 vCPUs (AMD EPYC).", "optB88-vdW single point on a slab in our DFT code, with a search for lower electronic states, 2 runs (68 to 77 atoms): 60 to 72 s each on 16 vCPUs (AMD EPYC, Intel Xeon).", "RPBE single point on a slab in our DFT code, with a search for lower electronic states, 2 runs (68 to 77 atoms): 78 to 93 s each on 16 vCPUs (Intel Xeon).", "rev-vdW-DF2 force constants of an adsorbate by finite differences in our DFT code, 2 runs (77 atoms): 518 to 936 s each on 16 vCPUs (AMD EPYC, Intel Xeon)."]}